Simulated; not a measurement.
{"formula": "InTa2F11", "space_group": "Ibam", "property": "dielectric response", "method": {"name": "r²SCAN perturbation theory, at 0 K", "program": "dft"}, "notes": ["The indices and the reflectance, at normal incidence, hold well below the gap and above the vibrations, and the polarisability is by Clausius and Mossotti's relation. A single permittivity is a mean over directions, and the single index and the reflectance follow from the mean electronic permittivity. The principal indices are listed lowest first, and the birefringence is their spread.", "Tensors have x along a and y in the plane of a and b, and a Born tensor is that of the atom at its site's listed position, with a row for each direction of the field. An element's sites are numbered in the structure's order.", "The listed frequencies are harmonic, at Γ and transverse, with each degenerate set given once, and a negative one is imaginary. Stability away from Γ wasn't calculated.", "The values leave out spin–orbit coupling.", "The remaining notes are on the crystal's structure and ground state.", "The gap of a halide in r²SCAN is typically 25 to 35% too narrow, by our tests.", "With spin–orbit coupling a gap in r²SCAN is usually too narrow, so it needn't be nearer the real one than the gap without."], "values": {"static_permittivity": null, "electronic_permittivity": 2.34, "ionic_permittivity": null, "refractive_index": 1.53, "principal_refractive_indices": [1.517, 1.522, 1.553], "birefringence": 0.036, "reflectance_below_the_gap": 0.044, "electronic_polarisability_Å3_per_formula_unit": 18.8, "static_permittivity_tensor": null, "electronic_permittivity_tensor": [[2.3, 0, 0], [0, 2.41, 0], [0, 0, 2.32]], "born_charges_e": [{"site": "In", "mean": 1.93, "tensor": [[1.43, 0, 0], [0, 1.8, 0], [0, 0, 2.55]]}, {"site": "Ta", "mean": 5.41, "tensor": [[5.71, 0.27, 0], [0.3, 5.92, 0], [0, 0, 4.59]]}, {"site": "F1", "mean": -1.34, "tensor": [[-0.99, -0.91, 0], [-0.97, -2.69, 0], [0, 0, -0.33]]}, {"site": "F2", "mean": -1.22, "tensor": [[-2.55, -0.58, 0], [-0.48, -0.71, 0], [0, 0, -0.4]]}, {"site": "F3", "mean": -1.14, "tensor": [[-0.62, -0.31, 0.29], [-0.19, -1.41, 0.98], [0.16, 0.94, -1.4]]}, {"site": "F4", "mean": -1.1, "tensor": [[-1.06, -0.38, -0.7], [-0.44, -0.97, -0.6], [-0.64, -0.47, -1.25]]}], "infrared_active_frequencies_cm-1": [-37, 34, 44, 47, 48, 58, 72, 78, 120, 148, 181, 200, 201, 221, 246, 267, 275, 283, 290, 300, 303, 394, 401, 446, 464, 518, 544, 557, 570, 584, 598, 682, 700], "permittivity_that_each_adds": null, "other_optical_frequencies_cm-1": [-15, -10, 30, 33, 37, 41, 42, 49, 52, 56, 57, 87, 93, 105, 111, 142, 168, 192, 197, 197, 202, 206, 222, 230, 246, 248, 248, 253, 268, 296, 307, 313, 337, 338, 348, 349, 494, 531, 561, 564, 565, 582, 589, 590, 593, 607, 678, 691], "highest_polar_longitudinal_frequency_cm-1": 700}, "structure": {"cell": {"a": 7.865, "b": 10.095, "c": 12.845}, "sites": [["In", "4a", 0, 0, 0.25], ["Ta", "8j", 0.1136, 0.3141, 0], ["F", "4d", 0.5, 0, 0], ["F", "8j", 0.1344, 0.7103, 0], ["F", "16k", 0.0989, 0.1807, 0.1034], ["F", "16k", 0.2366, 0.4034, 0.1051]], "relaxed_in": "r²SCAN", "starting_structure": "a calculated one from the Alexandria database"}, "ground_state": {"method": "r²SCAN", "program": "dft", "energy_above_hull_meV_per_atom": 45, "magnetic_order": "none"}, "notes_on_the_results": {"notes": ["The static permittivity is too unsure to count as a result. A vibration at Γ is imaginary, at 37i cm⁻¹, so in r²SCAN the crystal would distort, unless zero-point motion or heat holds it. The ions' response holds only at a minimum. Moving the atoms along the vibration at 37i cm⁻¹ would lower the space group to Iba2. From the electrons and the real vibrations alone, the static permittivity would be 10.0 along a, 11.7 along b and 13.7 along c, with a mean of 11.8.", "The lowest optical vibration's kinetic energy is 100% F, and the highest one's 100% F.", "By site, the lowest vibration's kinetic energy is 53% F3 and 47% F4.", "The structure's symmetry forbids piezoelectricity."], "on_the_method": {"known_error": "In our tests against measurements, in r²SCAN, electronic permittivities under 5, in transition metals' compounds, were typically 10% off (4 crystals)."}}, "run_times": {"this_property": ["r²SCAN DFPT Γ-point phonons, permittivity and Born charges with their ground state (28 atoms, 3×3×3 k-mesh, further k-points of its own for the field's response): 3.0 min on 16 vCPUs (Intel Xeon)."]}}